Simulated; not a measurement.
{"formula": "BaPbGa4O8", "space_group": "Imm2", "property": "effective masses", "method": {"name": "r²SCAN without spin–orbit coupling or phonons, as the bare bands' conductivity masses, averaged over each edge's carriers at 300 K", "program": "The DFT code and BoltzTraP2 26.3.1"}, "notes": ["A carrier's mass is the harmonic mean over directions.", "The distance to the next band is the least at one k-point, among the states within 0.1 eV of the edge.", "Spin–orbit coupling on its heavy atoms can change the masses markedly.", "Coordinates of k are in the reciprocal axes of the conventional cell.", "The remaining notes are on the crystal's structure and ground state.", "The gap in r²SCAN is typically 20 to 30% too narrow, by our tests.", "With spin–orbit coupling a gap in r²SCAN is usually too narrow, so it needn't be nearer the real one than the gap without."], "caution": "Some of these results are doubtful; see the notes after them.", "structure": {"cell": {"a": 8.497, "b": 9.425, "c": 5.189}, "sites": [["Ba", "2a", 0, 0, 0], ["Pb", "2b", 0, 0.5, 0.4359], ["Ga", "8e", 0.2069, 0.3359, 0.9584], ["O", "4c", 0.1969, 0, 0.5716], ["O", "4d", 0, 0.3347, 0.0667], ["O", "8e", 0.2217, 0.3296, 0.6047]], "relaxed_in": "r²SCAN", "starting_structure": "a calculated one, made by putting other elements into a structure from the Materials Project or the Crystallography Open Database and relaxing it with the learned potential PET-OMat"}, "values": {"electron_mass_mₑ": 1.9, "electron_masses_by_direction_mₑ": {"along c": 1.4, "along a": 2.0, "along b": 2.9}, "electron_density_of_states_mass_mₑ": 2.8, "effective_density_of_conduction_states_at_300_K_per_cm3": 1.2e+20, "conduction_bottom_at": "near k = (0.33, 0, 0)", "distance_to_the_next_conduction_band_eV": 0.88, "hole_mass_mₑ": 5.9, "hole_masses_by_direction_mₑ": {"along a": 4.8, "along b": 5.0, "along c": 10}, "hole_density_of_states_mass_mₑ": 7.3, "effective_density_of_valence_states_at_300_K_per_cm3": 4.9e+20, "valence_top_at": "near k = (0.89, 0, 0)", "distance_to_the_next_valence_band_eV": 0.81}, "ground_state": {"method": "r²SCAN", "program": "dft", "energy_above_hull_meV_per_atom": 20, "magnetic_order": "none"}, "notes_on_the_results": {"on_the_method": {"known_error": "We have no test on bands as narrow as its holes', whose masses depend strongly on the functional, and whose real carriers often hop as small polarons."}}, "run_times": {"this_property": ["r²SCAN single point with band energies, 2 runs (14 atoms, 45 k-points): 7 s (bands at 2 k-points) and 19 s (bands at 54 k-points) on 4 vCPUs (AMD EPYC).", "r²SCAN single point with band energies, 4 runs (14 atoms, 45 k-points): from 18 s (bands at 166 k-points) to 35 s (bands at 320 k-points) on 16 vCPUs (AMD EPYC), summing to 1.7 min.", "BoltzTraP2, band interpolation and Boltzmann transport (14 atoms, 2 bands, 467 irreducible k-points): 5 s on 4 vCPUs (AMD EPYC).", "Together these used 30 vCPU-minutes."]}}